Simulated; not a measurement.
{"formula": "CrSi2", "space_group": "P6_222", "property": "self-trapping of a carrier as a small polaron", "of": {"carrier": "electron"}, "method": {"name": "r²SCAN supercell at one k-point, searched from several distortions in PBEsol, with the carrier's self-interaction avoided by taking its energy from an orbital of the distorted, neutral cell and its forces from a run with a twentieth of it", "program": "VASP 6.6.1, with our DFT code for the permittivities", "known_error": "In 34 cases in oxides and halides, of which only three were free holes, it agreed with measurement on whether a carrier traps itself."}, "notes": ["A starting distortion around a single atom was calculated for Cr, and for no other element.", "The remaining notes are on the crystal's structure and ground state.", "A real form can lie above another if it is made at high pressure or temperature. DFT can also misrank two forms, as r²SCAN puts rutile above anatase, and hcp Co above bcc.", "r²SCAN puts the magnetic metals Cr, Fe and Co too low in energy beside many of their compounds, so one that has been made can seem unstable, most of all where that element is among its competing phases.", "In an intermetallic compound, boride, carbide or silicide of a transition metal, the gap in r²SCAN can be too wide as well as too narrow."], "caution": "The crystal's structure or ground state is in some doubt; see the notes after the results.", "values": {"trapping_energy_eV": 0.0}, "structure": {"cell": {"a": 4.365, "c": 6.314}, "sites": [["Cr", "3c", 0.5, 0, 0], ["Si", "6i", 0.1662, 0.3324, 0]], "relaxed_in": "r²SCAN", "starting_structure": "a measured one from the Crystallography Open Database"}, "ground_state": {"method": "r²SCAN", "program": "our DFT code", "energy_above_hull_meV_per_atom": 21, "magnetic_order": "none"}, "notes_on_the_results": {"notes": ["The supercell has 72 atoms, and its images lie 9.9 Å apart. In that cell, at one mean-value k-point, away from Γ, VASP relaxed two starting distortions with PBEsol, in which none bound the electron, and then the likeliest of them with r²SCAN. In r²SCAN, at that k-point, the undistorted cell's lowest empty orbital is 92% on Cr and 8% on Si, counting only what lies within spheres about the atoms, which would miss much of it if it is s-like.", "No self-trapped electron was found. From the likeliest starting structure it spread too far to count as localised in both functionals, even when the forces that it exerts on the atoms were artificially increased. So the trapping energy is given as 0. A large polaron, wider than the cell, isn't ruled out.", "The remaining notes are on the crystal's structure and ground state.", "The crystal lies 21 meV per atom above another structure of this formula, one from the Materials Project in space group I4/mmm."]}, "run_times": {"this_property": ["Our DFT code, r²SCAN single point (9 atoms, 108 k-points): 5 s on 4 vCPUs (AMD EPYC).", "Our DFT code, r²SCAN DFPT Γ-point phonons, permittivity and Born charges with their ground state (9 atoms, 486 k-points, 486-point k-mesh for the density and further k-points of its own for the field's response): 30 s on 16 vCPUs (AMD EPYC)."]}}